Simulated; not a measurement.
{"material": "amorphous SrO on Ga₂AsSb", "family": "amorphous insulators on silicon, germanium and other cubic channels", "design": {"channel": "Ga2AsSb", "host": "Sr", "guest": null, "share": 0.4, "nitrogen": 0}, "what": "one periodic stack of amorphous SrO and Ga₂AsSb(001), with two interfaces", "formula": "Ga48Sr69As20O81Sb20", "method": "A stack is periodic, with two abrupt interfaces on Ga₂AsSb(001), and has no native oxide, interlayer, hydrogen or fixed charge. Both of the channel's faces end in Ga. The insulator has just enough extra anions to take the electrons of the faces' cut bonds. The channel is an unstrained, ordered cell of eight atoms, and not a random alloy. The insulator was melted and quenched between the faces by the learned potential PET-MAD, with every mass set to 25 u, under restraints that keep the channel whole, its back bonds free of anions, the anions apart and the film unpolarised. Then r²SCAN relaxed it for up to about eight steps at one k-point, with the channel's inner planes held, and lined up the two sides by the potentials at their atoms. The insulator's edges are medians over 6 cells of the glass alone, which PET-MAD quenched and r²SCAN relaxed. They are from PBE0 with 1/ε∞ of exact exchange, in one snapshot of PET-MAD's zero-point and 300 K vibrations. The channel's edges are HSE06's at r²SCAN's lattice, with the valence edge raised as spin–orbit coupling raises r²SCAN's. The code is our DFT code, but for the channel's lattice and spin–orbit shift and the glass's ε∞, which are VASP's.", "check_against_measurements": {"summary": "This method failed its check, against internal photoemission from one group on 12 channels and photoemission from seven groups on silicon. Between channels, a change in the insulator's conduction edge over the channel's valence edge was 0.68 eV off (root mean square), where 0.5 was allowed and predicting no change gives 0.70. A change of insulator was 0.69 eV off for electrons, against 0.64, and 0.87 for holes, against 0.92. Without silica, both were about twice as far off as predicting no change. Against internal photoemission, the conduction edges of insulators other than silica lay 0.5 eV too low on silicon, on average, and 0.5 eV too high on germanium. Barriers for holes were 0.7 eV too high on average, and Al₂O₃'s and HfO₂'s on silicon 0.9 to 2.3 eV too high. Nine of the alloy channels weren't compared, SiGe among them. The channel's gap, which the barrier for electrons subtracts, is unchecked, as are the density, the permittivity and the bonds.", "properties": {}}, "caveats": ["The potential feels no long-range field, and it sets where the ions near the interface end up, and so the interface's dipole. Melting eight pairs again in r²SCAN moved their mean barriers by up to 0.7 eV, and the standard errors leave that out.", "A stack has a gap if r²SCAN gives it over 0.3 eV at its one k-point. The others are averaged in, and the mean is unsound if they are the majority.", "By our own rule, a cell is partly crystallised if its cations' strongest Bragg peak is over half a perfect crystal's. Glassy ones have 0.15 to 0.4 of it, and some lie between.", "The hybrid's gaps of these glasses can miss those of real films by about 2 eV either way. Silica's is 9.9 eV against a measured 8.9 (Afanas'ev and Stesmans, 2000)."], "this_stack": {"electron_barrier_ev": 1.052, "hole_barrier_ev": 2.668, "r2scan_gap_at_one_k_point_ev": 1.298}, "mean_of_all_stacks": {"electron_barrier_ev": 1.545, "hole_barrier_ev": 2.175, "percent_with_a_gap": 100.0}, "partly_crystallised": false, "strongest_bragg_peak_of_the_cations": 0.254, "mean_atom_of_the_channel_faces": {"bonds_to_insulator_anions": 2.0, "bonds_to_insulator_cations": 0.0, "bonds_along_the_face": 0.0, "share_with_under_four_bonds": 0.0}, "largest_force_left_ev_angstrom": 0.233, "quench_ps": 13.8, "structure_from_learned_potential": {"lattice_angstrom": [[11.814, 0.0, 0.0], [0.0, 11.814, 0.0], [0.0, 0.0, 40.678]], "sites_fractional": [["Ga", 0.9906, 0.9768, 0.366], ["Ga", 0.2698, 0.2887, 0.3615], ["Ga", 0.0327, 0.5207, 0.367], ["Ga", 0.2137, 0.7418, 0.3613], ["Ga", 0.5309, 0.0281, 0.3668], ["Ga", 0.7307, 0.2422, 0.3663], ["Ga", 0.4954, 0.4793, 0.3551], ["Ga", 0.7655, 0.7866, 0.3693], ["As", 0.1271, 0.3848, 0.3267], ["Sb", 0.373, 0.1239, 0.3282], ["As", 0.1154, 0.8754, 0.3255], ["Sb", 0.3745, 0.6347, 0.3259], ["As", 0.6316, 0.3688, 0.324], ["Sb", 0.8807, 0.1304, 0.3305], ["As", 0.6308, 0.8845, 0.3295], ["Sb", 0.8716, 0.6274, 0.3318], ["Ga", 0.0121, 0.2536, 0.2916], ["Ga", 0.2399, 0.0004, 0.2909], ["Ga", 0.002, 0.745, 0.291], ["Ga", 0.2432, 0.5048, 0.29], ["Ga", 0.5079, 0.2462, 0.2903], ["Ga", 0.7462, 0.0063, 0.2918], ["Ga", 0.5148, 0.7563, 0.2912], ["Ga", 0.7444, 0.5038, 0.2912], ["As", 0.125, 0.125, 0.2541], ["Sb", 0.375, 0.375, 0.2541], ["As", 0.125, 0.625, 0.2541], ["Sb", 0.375, 0.875, 0.2541], ["As", 0.625, 0.125, 0.2541], ["Sb", 0.875, 0.375, 0.2541], ["As", 0.625, 0.625, 0.2541], ["Sb", 0.875, 0.875, 0.2541], ["Ga", 0.0087, 0.0, 0.2178], ["Ga", 0.2413, 0.25, 0.2178], ["Ga", 0.0087, 0.5, 0.2178], ["Ga", 0.2413, 0.75, 0.2178], ["Ga", 0.5087, 0.0, 0.2178], ["Ga", 0.7413, 0.25, 0.2178], ["Ga", 0.5087, 0.5, 0.2178], ["Ga", 0.7413, 0.75, 0.2178], ["As", 0.125, 0.375, 0.1815], ["Sb", 0.375, 0.125, 0.1815], ["As", 0.125, 0.875, 0.1815], ["Sb", 0.375, 0.625, 0.1815], ["As", 0.625, 0.375, 0.1815], ["Sb", 0.875, 0.125, 0.1815], ["As", 0.625, 0.875, 0.1815], ["Sb", 0.875, 0.625, 0.1815], ["Ga", 0.0087, 0.25, 0.1452], ["Ga", 0.2413, 0.0, 0.1452], ["Ga", 0.0087, 0.75, 0.1452], ["Ga", 0.2413, 0.5, 0.1452], ["Ga", 0.5087, 0.25, 0.1452], ["Ga", 0.7413, 0.0, 0.1452], ["Ga", 0.5087, 0.75, 0.1452], ["Ga", 0.7413, 0.5, 0.1452], ["As", 0.125, 0.125, 0.1089], ["Sb", 0.375, 0.375, 0.1089], ["As", 0.125, 0.625, 0.1089], ["Sb", 0.375, 0.875, 0.1089], ["As", 0.625, 0.125, 0.1089], ["Sb", 0.875, 0.375, 0.1089], ["As", 0.625, 0.625, 0.1089], ["Sb", 0.875, 0.875, 0.1089], ["Ga", 0.0033, 0.0073, 0.0713], ["Ga", 0.2455, 0.2447, 0.0728], ["Ga", 0.0094, 0.4981, 0.0717], ["Ga", 0.2423, 0.7511, 0.0724], ["Ga", 0.5122, 0.9952, 0.0721], ["Ga", 0.7432, 0.2507, 0.0704], ["Ga", 0.5106, 0.4961, 0.0726], ["Ga", 0.7472, 0.7434, 0.0719], ["As", 0.134, 0.372, 0.0378], ["Sb", 0.3742, 0.117, 0.0348], ["As", 0.1247, 0.8824, 0.0367], ["Sb", 0.3827, 0.6258, 0.0374], ["As", 0.6155, 0.3685, 0.0331], ["Sb", 0.8802, 0.1375, 0.0306], ["As", 0.64, 0.8779, 0.0368], ["Sb", 0.8615, 0.6044, 0.0329], ["Ga", 0.0331, 0.26, 0.9954], ["Ga", 0.2188, 0.0252, 0.9961], ["Ga", 0.0228, 0.7301, 0.0077], ["Ga", 0.2391, 0.5074, 0.0028], ["Ga", 0.5231, 0.2178, 0.9965], ["Ga", 0.7363, 0.0149, 0.9958], ["Ga", 0.5286, 0.7451, 0.0036], ["Ga", 0.6897, 0.5014, 0.9911], ["Sr", 0.2611, 0.026, 0.4026], ["O", 0.7125, 0.4417, 0.951], ["O", 0.9357, 0.5415, 0.8955], ["Sr", 0.7204, 0.1394, 0.7154], ["Sr", 0.83, 0.6203, 0.7904], ["Sr", 0.8723, 0.3617, 0.9208], ["Sr", 0.2572, 0.7544, 0.9652], ["O", 0.6629, 0.5133, 0.6661], ["O", 0.9739, 0.4545, 0.4035], ["O", 0.2122, 0.1875, 0.7466], ["Sr", 0.8175, 0.3861, 0.6841], ["Sr", 0.5714, 0.0923, 0.7915], ["Sr", 0.4437, 0.586, 0.5719], ["O", 0.9433, 0.2679, 0.7173], ["O", 0.2681, 0.6733, 0.5417], ["O", 0.9982, 0.6302, 0.8191], ["Sr", 0.2767, 0.8863, 0.8879], ["O", 0.0271, 0.0167, 0.8085], ["Sr", 0.0115, 0.436, 0.8427], ["O", 0.6162, 0.1001, 0.9815], ["Sr", 0.238, 0.9688, 0.8072], ["O", 0.5435, 0.0536, 0.7312], ["O", 0.2197, 0.4797, 0.8345], ["Sr", 0.0433, 0.7205, 0.5194], ["O", 0.1346, 0.6249, 0.998], ["O", 0.059, 0.8519, 0.476], ["O", 0.444, 0.2599, 0.8017], ["O", 0.5189, 0.5606, 0.8804], ["O", 0.7079, 0.7482, 0.4101], ["O", 0.3404, 0.0387, 0.5724], ["O", 0.597, 0.2878, 0.8724], ["O", 0.456, 0.811, 0.969], ["O", 0.8583, 0.0478, 0.4742], ["Sr", 0.8996, 0.8908, 0.4402], ["O", 0.4862, 0.6848, 0.7066], ["O", 0.6889, 0.0211, 0.8429], ["Sr", 0.3275, 0.5388, 0.4152], ["O", 0.736, 0.7612, 0.8221], ["Sr", 0.4767, 0.8668, 0.7385], ["O", 0.8338, 0.5189, 0.7369], ["O", 0.4998, 0.2403, 0.6016], ["O", 0.9248, 0.2578, 0.8724], ["Sr", 0.3059, 0.5108, 0.6978], ["Sr", 0.7922, 0.5426, 0.5218], ["O", 0.4782, 0.8994, 0.8969], ["Sr", 0.0374, 0.353, 0.6188], ["Sr", 0.5316, 0.311, 0.4156], ["Sr", 0.0118, 0.1604, 0.7669], ["O", 0.2503, 0.0633, 0.8583], ["Sr", 0.6307, 0.5387, 0.7221], ["O", 0.7536, 0.3234, 0.5202], ["O", 0.5878, 0.6079, 0.5267], ["O", 0.4764, 0.9722, 0.4054], ["Sr", 0.0221, 0.4825, 0.4619], ["Sr", 0.369, 0.5819, 0.4931], ["Sr", 0.4065, 0.1918, 0.8617], ["Sr", 0.7526, 0.6089, 0.8685], ["O", 0.5351, 0.8754, 0.5079], ["Sr", 0.5664, 0.3337, 0.6565], ["O", 0.2152, 0.2397, 0.4013], ["Sr", 0.4888, 0.0204, 0.4659], ["Sr", 0.1901, 0.4805, 0.5444], ["O", 0.8836, 0.8775, 0.3808], ["Sr", 0.4605, 0.0041, 0.9491], ["O", 0.1991, 0.6975, 0.9108], ["Sr", 0.534, 0.3788, 0.9204], ["Sr", 0.2414, 0.3442, 0.7898], ["O", 0.5632, 0.2106, 0.4678], ["O", 0.3836, 0.3223, 0.6854], ["O", 0.3846, 0.3844, 0.3745], ["Sr", 0.3744, 0.2358, 0.5564], ["Sr", 0.4215, 0.2231, 0.7347], ["Sr", 0.7989, 0.7415, 0.9588], ["Sr", 0.5348, 0.6613, 0.6492], ["Sr", 0.0769, 0.0586, 0.4822], ["Sr", 0.2288, 0.7827, 0.4511], ["O", 0.7997, 0.9481, 0.9594], ["Sr", 0.314, 0.3533, 0.6309], ["O", 0.0274, 0.347, 0.9583], ["Sr", 0.0484, 0.0953, 0.8623], ["O", 0.0137, 0.3475, 0.7882], ["O", 0.2835, 0.0589, 0.4614], ["Sr", 0.845, 0.9826, 0.5299], ["Sr", 0.1295, 0.2235, 0.6913], ["Sr", 0.3059, 0.5317, 0.8845], ["O", 0.6488, 0.3283, 0.7232], ["O", 0.1901, 0.5875, 0.466], ["Sr", 0.1907, 0.6374, 0.8009], ["Sr", 0.251, 0.2896, 0.9456], ["O", 0.968, 0.9381, 0.8926], ["Sr", 0.7563, 0.2245, 0.8438], ["Sr", 0.5398, 0.4263, 0.833], ["O", 0.7373, 0.5274, 0.4659], ["O", 0.624, 0.6426, 0.9809], ["Sr", 0.9562, 0.2868, 0.5334], ["O", 0.4459, 0.2356, 0.9581], ["Sr", 0.5215, 0.0254, 0.6027], ["O", 0.4537, 0.921, 0.7939], ["Sr", 0.5638, 0.3983, 0.4961], ["Sr", 0.1455, 0.0979, 0.5855], ["Sr", 0.0076, 0.2446, 0.408], ["Sr", 0.3717, 0.8579, 0.5467], ["O", 0.119, 0.135, 0.9801], ["O", 0.2792, 0.8156, 0.3952], ["O", 0.0018, 0.766, 0.9636], ["O", 0.3418, 0.3366, 0.8962], ["Sr", 0.0684, 0.565, 0.9421], ["O", 0.1468, 0.6169, 0.3805], ["Sr", 0.8604, 0.1185, 0.6229], ["Sr", 0.7646, 0.223, 0.4659], ["O", 0.7371, 0.4528, 0.8175], ["Sr", 0.5609, 0.8514, 0.841], ["O", 0.245, 0.9589, 0.9552], ["O", 0.0462, 0.0288, 0.4054], ["O", 0.7794, 0.1316, 0.7772], ["O", 0.3863, 0.4212, 0.5332], ["Sr", 0.5334, 0.7137, 0.9207], ["O", 0.5526, 0.5305, 0.3939], ["O", 0.4307, 0.7012, 0.4479], ["O", 0.1405, 0.4145, 0.6687], ["O", 0.6088, 0.1549, 0.3782], ["O", 0.189, 0.3083, 0.5794], ["O", 0.2665, 0.4877, 0.9588], ["O", 0.4071, 0.4149, 0.4547], ["O", 0.0008, 0.5029, 0.5229], ["O", 0.7199, 0.7578, 0.9062], ["Sr", 0.7572, 0.5219, 0.4087], ["O", 0.0602, 0.1613, 0.6364], ["O", 0.2143, 0.7987, 0.8375], ["O", 0.5039, 0.7933, 0.5916], ["O", 0.8409, 0.7648, 0.527], ["Sr", 0.692, 0.2515, 0.5728], ["O", 0.2257, 0.5061, 0.7513], ["O", 0.7115, 0.0431, 0.5774], ["Sr", 0.034, 0.4509, 0.7369], ["Sr", 0.835, 0.9475, 0.8077], ["O", 0.7349, 0.2094, 0.6582], ["O", 0.8805, 0.2842, 0.5894], ["Sr", 0.6508, 0.7968, 0.5505], ["Sr", 0.4937, 0.766, 0.3963], ["O", 0.0556, 0.2767, 0.467], ["Sr", 0.01, 0.964, 0.9495], ["Sr", 0.7601, 0.9508, 0.8978], ["Sr", 0.6198, 0.7099, 0.4716], ["O", 0.4123, 0.5222, 0.6282], ["Sr", 0.7969, 0.3421, 0.7686], ["Sr", 0.2678, 0.2677, 0.4591], ["O", 0.0189, 0.0828, 0.54], ["Sr", 0.0403, 0.7436, 0.869], ["O", 0.7596, 0.3055, 0.4067]]}, "structure_after_r2scan": {"lattice_angstrom": [[11.814, 0.0, 0.0], [0.0, 11.814, 0.0], [0.0, 0.0, 40.678]], "sites_fractional": [["Ga", 0.9868, 0.9768, 0.3662], ["Ga", 0.2708, 0.2879, 0.3614], ["Ga", 0.0295, 0.5177, 0.3674], ["Ga", 0.212, 0.7384, 0.3611], ["Ga", 0.5285, 0.0287, 0.367], ["Ga", 0.7252, 0.2438, 0.3676], ["Ga", 0.491, 0.4824, 0.3552], ["Ga", 0.7641, 0.786, 0.3696], ["As", 0.1255, 0.3833, 0.3271], ["Sb", 0.3735, 0.1249, 0.3277], ["As", 0.1136, 0.8752, 0.3259], ["Sb", 0.3723, 0.6353, 0.3248], ["As", 0.6288, 0.3703, 0.3247], ["Sb", 0.8774, 0.1327, 0.3313], ["As", 0.6298, 0.8853, 0.33], ["Sb", 0.8704, 0.6269, 0.3322], ["Ga", 0.0111, 0.2527, 0.2916], ["Ga", 0.2392, 0.9994, 0.291], ["Ga", 0.0012, 0.7444, 0.2911], ["Ga", 0.2413, 0.5028, 0.2899], ["Ga", 0.5084, 0.2469, 0.29], ["Ga", 0.7457, 0.0062, 0.292], ["Ga", 0.5155, 0.7573, 0.2911], ["Ga", 0.7439, 0.5035, 0.2913], ["As", 0.125, 0.125, 0.2541], ["Sb", 0.375, 0.375, 0.2541], ["As", 0.125, 0.625, 0.2541], ["Sb", 0.375, 0.875, 0.2541], ["As", 0.625, 0.125, 0.2541], ["Sb", 0.875, 0.375, 0.2541], ["As", 0.625, 0.625, 0.2541], ["Sb", 0.875, 0.875, 0.2541], ["Ga", 0.0087, 0.0, 0.2178], ["Ga", 0.2413, 0.25, 0.2178], ["Ga", 0.0087, 0.5, 0.2178], ["Ga", 0.2413, 0.75, 0.2178], ["Ga", 0.5087, 0.0, 0.2178], ["Ga", 0.7413, 0.25, 0.2178], ["Ga", 0.5087, 0.5, 0.2178], ["Ga", 0.7413, 0.75, 0.2178], ["As", 0.125, 0.375, 0.1815], ["Sb", 0.375, 0.125, 0.1815], ["As", 0.125, 0.875, 0.1815], ["Sb", 0.375, 0.625, 0.1815], ["As", 0.625, 0.375, 0.1815], ["Sb", 0.875, 0.125, 0.1815], ["As", 0.625, 0.875, 0.1815], ["Sb", 0.875, 0.625, 0.1815], ["Ga", 0.0087, 0.25, 0.1452], ["Ga", 0.2413, 0.0, 0.1452], ["Ga", 0.0087, 0.75, 0.1452], ["Ga", 0.2413, 0.5, 0.1452], ["Ga", 0.5087, 0.25, 0.1452], ["Ga", 0.7413, 0.0, 0.1452], ["Ga", 0.5087, 0.75, 0.1452], ["Ga", 0.7413, 0.5, 0.1452], ["As", 0.125, 0.125, 0.1089], ["Sb", 0.375, 0.375, 0.1089], ["As", 0.125, 0.625, 0.1089], ["Sb", 0.375, 0.875, 0.1089], ["As", 0.625, 0.125, 0.1089], ["Sb", 0.875, 0.375, 0.1089], ["As", 0.625, 0.625, 0.1089], ["Sb", 0.875, 0.875, 0.1089], ["Ga", 0.0037, 0.0068, 0.0712], ["Ga", 0.2472, 0.2428, 0.0732], ["Ga", 0.0085, 0.4981, 0.0717], ["Ga", 0.2438, 0.7497, 0.0723], ["Ga", 0.5123, 0.9947, 0.0722], ["Ga", 0.7433, 0.2501, 0.0698], ["Ga", 0.5132, 0.4937, 0.0725], ["Ga", 0.7477, 0.7416, 0.0719], ["As", 0.1337, 0.3696, 0.0392], ["Sb", 0.3756, 0.1159, 0.0347], ["As", 0.1242, 0.8797, 0.0368], ["Sb", 0.3869, 0.6255, 0.0377], ["As", 0.615, 0.3655, 0.0319], ["Sb", 0.8782, 0.1327, 0.0302], ["As", 0.6379, 0.8746, 0.0374], ["Sb", 0.8605, 0.6019, 0.0324], ["Ga", 0.036, 0.2542, 0.9972], ["Ga", 0.2214, 0.0201, 0.9968], ["Ga", 0.0229, 0.7259, 0.0076], ["Ga", 0.2413, 0.5042, 0.0051], ["Ga", 0.5242, 0.2125, 0.995], ["Ga", 0.7332, 0.0033, 0.9962], ["Ga", 0.5327, 0.7421, 0.0022], ["Ga", 0.6889, 0.4983, 0.9896], ["Sr", 0.2587, 0.0194, 0.4002], ["O", 0.7062, 0.4412, 0.9487], ["O", 0.9313, 0.5343, 0.9007], ["Sr", 0.7186, 0.1489, 0.7174], ["Sr", 0.8059, 0.6337, 0.7881], ["Sr", 0.8734, 0.3522, 0.9246], ["Sr", 0.261, 0.7503, 0.9663], ["O", 0.6532, 0.5089, 0.6637], ["O", 0.9739, 0.4509, 0.4044], ["O", 0.1952, 0.201, 0.7462], ["Sr", 0.8177, 0.3867, 0.6813], ["Sr", 0.5565, 0.1055, 0.7938], ["Sr", 0.4338, 0.5815, 0.5739], ["O", 0.921, 0.2604, 0.7188], ["O", 0.2654, 0.667, 0.5445], ["O", 0.9528, 0.6397, 0.8271], ["Sr", 0.272, 0.883, 0.8885], ["O", 0.0173, 0.0198, 0.8079], ["Sr", 0.9963, 0.4352, 0.8437], ["O", 0.6174, 0.0936, 0.981], ["Sr", 0.2287, 0.9643, 0.8086], ["O", 0.5452, 0.0588, 0.7359], ["O", 0.1959, 0.4876, 0.8335], ["Sr", 0.0417, 0.7112, 0.5156], ["O", 0.137, 0.6221, 0.9995], ["O", 0.0478, 0.8546, 0.4759], ["O", 0.4227, 0.2724, 0.7985], ["O", 0.5149, 0.5542, 0.8792], ["O", 0.7073, 0.7485, 0.411], ["O", 0.3389, 0.0363, 0.5714], ["O", 0.5785, 0.2808, 0.8669], ["O", 0.46, 0.8065, 0.9676], ["O", 0.8503, 0.052, 0.475], ["Sr", 0.8904, 0.8929, 0.44], ["O", 0.5134, 0.706, 0.7068], ["O", 0.6973, 0.0128, 0.845], ["Sr", 0.3225, 0.5464, 0.4149], ["O", 0.6867, 0.8004, 0.7911], ["Sr", 0.5285, 0.8564, 0.7493], ["O", 0.8268, 0.5265, 0.736], ["O", 0.4927, 0.2376, 0.6002], ["O", 0.9144, 0.2589, 0.8731], ["Sr", 0.2746, 0.4982, 0.6915], ["Sr", 0.7866, 0.5384, 0.521], ["O", 0.475, 0.8911, 0.8961], ["Sr", 0.0384, 0.3518, 0.6176], ["Sr", 0.5233, 0.3167, 0.4154], ["Sr", 0.0037, 0.1712, 0.7688], ["O", 0.2367, 0.0609, 0.86], ["Sr", 0.6293, 0.5464, 0.7202], ["O", 0.742, 0.3184, 0.5202], ["O", 0.5798, 0.6056, 0.5284], ["O", 0.4735, 0.9694, 0.4052], ["Sr", 0.0299, 0.4746, 0.4619], ["Sr", 0.3604, 0.5862, 0.4937], ["Sr", 0.3815, 0.2017, 0.8584], ["Sr", 0.7591, 0.5788, 0.8706], ["O", 0.5337, 0.8725, 0.5096], ["Sr", 0.5601, 0.3286, 0.6619], ["O", 0.2207, 0.2329, 0.4013], ["Sr", 0.4816, 0.0094, 0.4654], ["Sr", 0.1847, 0.4728, 0.5432], ["O", 0.8814, 0.8771, 0.3812], ["Sr", 0.4601, 0.9992, 0.9481], ["O", 0.2026, 0.6919, 0.9121], ["Sr", 0.5265, 0.3739, 0.9176], ["Sr", 0.2278, 0.362, 0.7867], ["O", 0.5354, 0.2095, 0.4688], ["O", 0.3534, 0.3076, 0.6831], ["O", 0.3801, 0.3887, 0.3751], ["Sr", 0.3764, 0.2269, 0.5518], ["Sr", 0.4006, 0.2133, 0.7345], ["Sr", 0.8062, 0.724, 0.9532], ["Sr", 0.5242, 0.6636, 0.6497], ["Sr", 0.0713, 0.0576, 0.4816], ["Sr", 0.2257, 0.7981, 0.4518], ["O", 0.7948, 0.9319, 0.9603], ["Sr", 0.328, 0.3325, 0.6251], ["O", 0.0319, 0.3407, 0.96], ["Sr", 0.0361, 0.0898, 0.863], ["O", 0.0017, 0.3616, 0.7878], ["O", 0.277, 0.0359, 0.4607], ["Sr", 0.842, 0.9767, 0.53], ["Sr", 0.1154, 0.2223, 0.6908], ["Sr", 0.2996, 0.5357, 0.8818], ["O", 0.6386, 0.335, 0.7205], ["O", 0.1759, 0.606, 0.4712], ["Sr", 0.1487, 0.6437, 0.8015], ["Sr", 0.2512, 0.2852, 0.9467], ["O", 0.9661, 0.9351, 0.896], ["Sr", 0.749, 0.2153, 0.8437], ["Sr", 0.5311, 0.4289, 0.8304], ["O", 0.7153, 0.522, 0.4665], ["O", 0.6298, 0.6424, 0.9796], ["Sr", 0.9464, 0.2807, 0.5325], ["O", 0.4492, 0.2305, 0.9563], ["Sr", 0.5211, 0.0206, 0.6016], ["O", 0.4384, 0.9393, 0.7994], ["Sr", 0.5549, 0.404, 0.4964], ["Sr", 0.1432, 0.095, 0.5845], ["Sr", 0.0139, 0.2415, 0.4081], ["Sr", 0.3689, 0.853, 0.5475], ["O", 0.1215, 0.1305, 0.9815], ["O", 0.2786, 0.8083, 0.3956], ["O", 0.0041, 0.7587, 0.9631], ["O", 0.3301, 0.3416, 0.8957], ["Sr", 0.077, 0.554, 0.9441], ["O", 0.1444, 0.6136, 0.3805], ["Sr", 0.8557, 0.119, 0.6224], ["Sr", 0.7431, 0.2176, 0.4659], ["O", 0.7255, 0.4657, 0.8168], ["Sr", 0.559, 0.8573, 0.8399], ["O", 0.2479, 0.9544, 0.9559], ["O", 0.0444, 0.028, 0.4057], ["O", 0.7662, 0.1482, 0.7811], ["O", 0.3827, 0.4209, 0.5347], ["Sr", 0.5363, 0.7101, 0.9187], ["O", 0.5465, 0.5343, 0.3944], ["O", 0.4253, 0.7058, 0.4494], ["O", 0.0909, 0.4174, 0.6735], ["O", 0.6053, 0.1544, 0.3801], ["O", 0.1901, 0.3015, 0.5783], ["O", 0.2687, 0.48, 0.9615], ["O", 0.3935, 0.4216, 0.4553], ["O", 0.9928, 0.4923, 0.5218], ["O", 0.7246, 0.7502, 0.8992], ["Sr", 0.752, 0.5223, 0.4094], ["O", 0.057, 0.1602, 0.6353], ["O", 0.194, 0.7944, 0.8384], ["O", 0.4995, 0.7928, 0.593], ["O", 0.8344, 0.756, 0.526], ["Sr", 0.6869, 0.2549, 0.5745], ["O", 0.2044, 0.5214, 0.7485], ["O", 0.7126, 0.0455, 0.5784], ["Sr", 0.0203, 0.4532, 0.7333], ["Sr", 0.8218, 0.9572, 0.8022], ["O", 0.729, 0.2105, 0.6581], ["O", 0.8785, 0.2876, 0.5896], ["Sr", 0.6472, 0.7869, 0.5515], ["Sr", 0.4925, 0.7646, 0.3962], ["O", 0.0715, 0.2729, 0.4675], ["Sr", 0.0069, 0.9597, 0.953], ["Sr", 0.7597, 0.9477, 0.8991], ["Sr", 0.6151, 0.7086, 0.4721], ["O", 0.3865, 0.5212, 0.6319], ["Sr", 0.7888, 0.3527, 0.7687], ["Sr", 0.279, 0.2533, 0.4583], ["O", 0.014, 0.0801, 0.5401], ["Sr", 0.0301, 0.7422, 0.8752], ["O", 0.7484, 0.3082, 0.4084]]}, "definitions": "The barrier for holes is the channel's valence edge less the insulator's, and that for electrons is the insulator's conduction edge less the channel's. By our own rule, the glass's valence edge passes over one filled level for every 20 anions, which in oxides usually puts it 0.2 to 0.7 eV under the highest, and with nitrogen can put it further. Its conduction edge passes over up to as many empty levels that are spread over fewer than ten atoms.", "run_times": ["r²SCAN and HSE06 on the channel's crystal in our DFT code (8 atoms): 91 s on 16 vCPUs (AMD EPYC).", "melt, quench and vibrations of the glass with PET-MAD, 6 runs (100 atoms): 852 to 1,405 s each on 4 vCPUs (AMD EPYC, Intel Xeon).", "r²SCAN relaxation of the glass in our DFT code, 6 runs (100 atoms): 129 to 1,080 s each on 16 vCPUs (AMD EPYC, Intel Xeon).", "levels of the glass in our DFT code, once with HSE06 and twice with dielectric-dependent PBE0, 6 runs (100 atoms): 289 to 394 s each on 16 vCPUs (AMD EPYC, Intel Xeon).", "melt and quench of the insulator on the channel with PET-MAD, 10 runs (238 atoms): 481 to 1,555 s each on 16 vCPUs (AMD EPYC, Intel Xeon).", "r²SCAN relaxation of the stack in our DFT code, 10 runs (238 atoms): 378 to 1,192 s each on 16 vCPUs (AMD EPYC, Intel Xeon)."]}